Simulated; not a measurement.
{"formula": "Sb2Te3", "space_group": "R-3m", "property": "a dopant's or impurity's charge states, levels and formation energy", "of": {"defect": "Sn on Te's site", "site": ["Te", "6c", 0, 0, 0.2145]}, "series": ["Guests on Te's site in Sb2Te3 (R-3m)", "Sn on Te's site in different crystals"], "results": {"r²SCAN+rVV10": {"method": {"name": "r²SCAN+rVV10 supercell at one k-point, searched from several starting structures in PBEsol, corrected for its size, and set against HSE06's band edges, with the energies of the states that are stable or nearly so from a larger supercell of 95 atoms at four k-points", "program": "VASP 6.6.1 for the supercells and the alignment of the band edges, and our DFT code for the host's permittivities, gap in HSE06 and competing phases, with our own scripts for the search, the relaxations and the size correction", "known_error": "As it's run here, against 16 measured levels of s and p elements on a site (12 in Si or Ge), this method was 0.09 eV off on average, or 7% of the gap (34% at worst), where guessing mid-gap is 31% off. That passed our mark. It gave no value for 2 more. For impurities of all sorts it missed our pass mark in Ge, since it lacked over a fifth of the levels and it often mistook the change from one guest to another: 29 levels were 24% of the gap off on average, and mostly too high. The tests of the method as it's run here weren't blind: the calculation, and our rules for which values count, were refined after results on those cases had been seen, though nothing was fitted to them. Formation energies were checked only for 8 interstitial 3d metals in Si, and were 0.43 eV (16%) from measured ones on average, and mostly too low.", "formation_energies": "They are VASP's, all raised by 0.02 eV, which is our DFT code's difference from it on single points at a charge of −2, each with its own elements. That is because VASP's PAW files here are lighter."}, "values": {"host_band_gap_in_HSE06_eV": 0.43, "stable_charges": [0, -1, -2], "further_charges_may_be_stable": true, "transition_levels": [{"charges": "0/-1", "rests_on": "a hydrogen-like model with r²SCAN's band mass", "above_valence_band_eV": 0.0, "below_conduction_band_eV": 0.43, "kind": "shallow acceptor"}, {"charges": "-1/-2", "rests_on": "a hydrogen-like model with r²SCAN's band mass", "above_valence_band_eV": 0.0, "below_conduction_band_eV": 0.43, "kind": "shallow acceptor"}], "formation_energy_with_fermi_level_at_valence_band_top_eV": {"0": 1.13, "-1": 1.13, "-2": 1.14}, "formation_energy_with_fermi_level_in_mid_gap_eV": 0.71, "growth_for_these_energies": {"favours_the_defect": "most", "chemical_potentials_from_elements_at_0_K_eV": {"Sn": -0.34, "Te": -0.22}, "in_equilibrium_with": ["elemental Sb", "solid SnTe from the Materials Project"]}}, "bader_charges": {"method": "Bader's partition of r²SCAN+rVV10's density in our DFT code, on VASP's structures and spins, in units of e. They are usually much smaller than formal charges.", "by_the_cell's_charge": {"−2": {"guest": 0.22, "atom_that_it_replaces": -0.35, "nearest_neighbours": [{"element": "Sb", "count": 3, "mean_charge": 0.26, "in_the_perfect_crystal": 0.59}, {"element": "Te", "count": 3, "mean_charge": -0.4, "in_the_perfect_crystal": -0.35}]}}}, "second_code": {"method": "Our DFT code repeated the stable states in r²SCAN+rVV10 as single points on VASP's structures and spins, with its own PAW files and its own energies of the elements. It then searched each for a lower electronic state, with the spin free and the atoms held. The structures, the band edges, any change in a larger supercell and any hydrogen-like estimate are taken from the first calculation, so those aren't checked.", "formation_energy_from_the_elements_in_mid_gap": {"VASP_eV": 0.56, "dft_eV": 0.58, "difference_as_percent": 3.2}, "search_by_charge": {"−2": "It found no state more than 0.05 eV lower."}}}, "HSE06": {"method": {"name": "HSE06 supercell at one k-point, with the atoms relaxed from where r²SCAN+rVV10 left them after a search in PBEsol, and corrected for its size, with r²SCAN+rVV10's changes of energy in a larger supercell of 95 atoms at four k-points", "program": "Our DFT code, after the semilocal runs in VASP 6.6.1, with our own scripts for the search, the relaxations and the size correction", "known_error": "As it's run here, against 18 measured levels of s and p elements on a site (13 in Si or Ge), this method was 0.08 eV off on average, or 9% of the gap (36% at worst), and mostly too high, where guessing mid-gap is 32% off. That passed our mark. For impurities of all sorts it missed our pass mark in Ge, since it lacked over a fifth of the levels and it often mistook the change from one guest to another: 30 levels were 24% of the gap off on average, and mostly too high. The tests of the method as it's run here weren't blind: the calculation, and our rules for which values count, were refined after results on those cases had been seen, though nothing was fitted to them."}, "values": {"host_band_gap_eV": 0.47, "stable_charges": [0, -1, -2], "further_charges_may_be_stable": true, "transition_levels": [{"charges": "0/-1", "above_valence_band_eV": 0.0, "below_conduction_band_eV": 0.47, "doubt": "Its hole may be widely spread, which in so small a cell makes it too deep"}, {"charges": "-1/-2", "above_valence_band_eV": 0.06, "below_conduction_band_eV": 0.42, "doubt": "Its hole may be widely spread, which in so small a cell makes it too deep"}]}}, "DD-RSH-CAM": {"method": {"name": "DD-RSH-CAM supercell at one k-point, with the atoms relaxed from where r²SCAN+rVV10 left them after a search in PBEsol, and corrected for its size, with r²SCAN+rVV10's changes of energy in a larger supercell of 95 atoms at four k-points", "program": "Our DFT code, after the semilocal runs in VASP 6.6.1, with our own scripts for the search, the relaxations and the size correction", "known_error": "As it's run here, against 16 measured levels of s and p elements on a site (13 in Si or Ge), this method was 0.10 eV off on average, or 10% of the gap (42% at worst), and mostly too high, where guessing mid-gap is 31% off. That passed our mark. It gave no value for 2 more. For impurities of all sorts it missed our pass mark in Ge, since it lacked over a fifth of the levels and it often mistook the change from one guest to another: 30 levels were 23% of the gap off on average, and mostly too high. The tests of the method as it's run here weren't blind: the calculation, and our rules for which values count, were refined after results on those cases had been seen, though nothing was fitted to them."}, "values": {"host_band_gap_eV": 0.28, "stable_charges": [0, -1, -2], "further_charges_may_be_stable": true, "transition_levels": [{"charges": "0/-1", "rests_on": "a hydrogen-like model with r²SCAN's band mass", "above_valence_band_eV": 0.0, "below_conduction_band_eV": 0.28, "kind": "shallow acceptor"}, {"charges": "-1/-2", "rests_on": "a hydrogen-like model with r²SCAN's band mass", "above_valence_band_eV": 0.0, "below_conduction_band_eV": 0.28, "kind": "shallow acceptor"}]}}}, "agreement": "The functionals r²SCAN+rVV10, HSE06 and DD-RSH-CAM agree that this defect can turn negative (an acceptor level), and that it is stable at a charge of 0, −1 and −2. A level counts here however deep it is, and needn't dope the crystal. Further charges may be stable in each. Of the levels that can be compared, (−1/−2) differs most: r²SCAN+rVV10, HSE06 and DD-RSH-CAM put it 0%, 13% and 0% of the way up their gaps, and differ by 13% of the gap. In r²SCAN+rVV10 and DD-RSH-CAM it is taken as shallow, with a hydrogen-like model's depth. These results aren't independent: the hybrids start from r²SCAN+rVV10's structures and spins, or from each other's, and try no other charge, and r²SCAN+rVV10 takes HSE06's band edges.", "formation_energy_from_the_elements_in_mid_gap": {"about": "The guest comes from its element at 0 K, and any atom that it replaces returns to its own, so no compound limits their chemical potentials. The Fermi level is in the middle of HSE06's gap, and each method has its own lowest charge there. The elements have r²SCAN's structures and magnetic orders in each method, but for weak moments and moves worth under 0.05 eV, and any change that r²SCAN found in a larger supercell is added in each. Unless it's noted otherwise, the r²SCAN and rev-vdW-DF2 values are VASP's, shifted by our DFT code's difference from it on single points in r²SCAN. The HSE06 value comes from the same code and supercells as its levels, with no dispersion forces. The rev-vdW-DF2 value comes from single points in VASP on r²SCAN's structures and spins, at each charge within 0.5 eV of the lowest in r²SCAN. HSE06's and rev-vdW-DF2's formation energies haven't been checked against measurements.", "r²SCAN+rVV10": {"program": "VASP, shifted towards our DFT code", "charge": -2, "energy_eV": 0.58}, "HSE06": {"program": "our DFT code", "charge": -2, "energy_eV": 0.56, "by_charge_with_fermi_level_at_valence_band_top_eV": {"0": 0.97, "−1": 0.98, "−2": 1.03}}, "rev-vdW-DF2": {"program": "VASP, shifted towards our DFT code", "charge": -2, "energy_eV": 0.39}, "agreement": {"on_the_sign": "they agree", "spread_eV": 0.19, "spread_as_percent_of_the_mean_size": 37}}, "explaining_quantities": {"about": "These are for the first supercell, and the charges that came out stable, except those whose energy is only an estimate. Each functional relaxes from the last one's structure, and stops once it's predicted to gain under 8 meV more (16 in r²SCAN, after its first step), so distances may be a few hundredths of an Å off its own minimum, or still the last one's. One k-point can split bonds that should be equal, by as much as 6% for a soft centre in a narrow gap, and so a splitting of that size doesn't show a real distortion. A guest's move off its site may be false too. Orbitals are Kohn–Sham ones at the supercell's one k-point, which misses the band edges, and count from that functional's own valence-band top with no correction for the cell's charge, so they aren't transition levels. The nearest atoms needn't all be bonded.", "host_band_edges_on_r²SCAN+rVV10's_structure_with_the_mean_potentials_aligned": {"r²SCAN+rVV10": {"valence_band_top_eV": 0.0, "conduction_band_bottom_eV": 0.26}, "HSE06": {"valence_band_top_eV": -0.16, "conduction_band_bottom_eV": 0.27}}, "host_static_permittivity_in_r²SCAN_principal_values": [32.1, 232.4, 232.4], "r²SCAN+rVV10": {"moments_and_shares": "within VASP's atomic spheres", "nearest_atoms_of_the_replaced_atom_Å": {"Sb": [2.98, 3.01, 3.02]}, "by_charge": {"-2": {"nearest_atoms_Å": {"Sb": [2.96, 3.0, 3.0], "Te": [3.3, 3.5, 3.54]}, "guest_off_its_site_Å": 0.48, "largest_move_of_a_host_atom_Å": 0.38, "the_cell's_moment_μB": 0, "highest_filled_orbital": {"eV": -0.1, "percent_on_the_guest": 10}, "lowest_empty_orbital": {"eV": 0.41, "percent_on_the_guest": 2}}}}, "HSE06": {"moments_and_shares": "Hirshfeld's and Voronoi's, in our DFT code", "nearest_atoms_of_the_replaced_atom_Å": {"Sb": [2.97, 3.0, 3.0]}, "by_charge": {"0": {"nearest_atoms_Å": {"Sb": [2.98, 2.99, 3.03], "Te": [3.32, 3.49, 3.52]}, "guest_off_its_site_Å": 0.48, "largest_move_of_a_host_atom_Å": 0.45, "the_cell's_moment_μB": 0, "highest_filled_orbital": {"eV": -0.37, "percent_on_the_guest": 6}, "lowest_empty_orbital": {"eV": 0.24, "percent_on_the_guest": 10}}, "-1": {"nearest_atoms_Å": {"Sb": [2.97, 2.99, 3.01], "Te": [3.35, 3.53, 3.55]}, "guest_off_its_site_Å": 0.48, "largest_move_of_a_host_atom_Å": 0.39, "the_cell's_moment_μB": 1, "moment_on_the_guest_μB": 0.12, "highest_filled_orbital": {"eV": -0.03, "percent_on_the_guest": 9}, "lowest_empty_orbital": {"eV": 0.23, "percent_on_the_guest": 10}}, "-2": {"nearest_atoms_Å": {"Sb": [2.97, 3.01, 3.01], "Te": [3.35, 3.55, 3.57]}, "guest_off_its_site_Å": 0.5, "largest_move_of_a_host_atom_Å": 0.37, "the_cell's_moment_μB": 0, "highest_filled_orbital": {"eV": -0.05, "percent_on_the_guest": 9}, "lowest_empty_orbital": {"eV": 0.67, "percent_on_the_guest": 1}}}}, "DD-RSH-CAM": {"moments_and_shares": "Hirshfeld's and Voronoi's, in our DFT code", "nearest_atoms_of_the_replaced_atom_Å": {"Sb": [2.97, 3.0, 3.01]}, "by_charge": {"-2": {"nearest_atoms_Å": {"Sb": [2.98, 3.02, 3.03], "Te": [3.31, 3.51, 3.53]}, "guest_off_its_site_Å": 0.5, "largest_move_of_a_host_atom_Å": 0.36, "the_cell's_moment_μB": 0, "highest_filled_orbital": {"eV": -0.09, "percent_on_the_guest": 8}, "lowest_empty_orbital": {"eV": 0.5, "percent_on_the_guest": 1}}}}}, "structure": {"host": {"relaxed_in": "r²SCAN+rVV10", "relaxed_by": "our DFT code", "cell": {"a": 4.286, "c": 30.922}, "sites": [["Sb", "6c", 0, 0, 0.3973], ["Te", "3a", 0, 0, 0], ["Te", "6c", 0, 0, 0.2145]], "starting_structure": "a measured one from the Crystallography Open Database"}, "defect_in_r²SCAN+rVV10": {"supercell_vectors_Å": [[10.716, -3.712, 0.0], [-4.286, 2.475, -10.307], [0.0, 14.849, 0.0]], "the_16_nearest_atoms_from_the_guest_by_charge_Å": {"-2": [["Sb", 2.0, -1.1, 1.87], ["Sb", -0.02, 2.37, 1.83], ["Sb", -2.04, -1.1, 1.91], ["Te", -0.01, -2.3, -2.36], ["Te", 2.11, 1.32, -2.47], ["Te", -2.18, 1.33, -2.45], ["Te", -2.12, -3.68, 0.48], ["Te", 2.16, -3.7, 0.45], ["Te", -4.29, 0.04, 0.44], ["Te", 4.3, 0.06, 0.46], ["Te", 2.17, 3.76, 0.45], ["Te", -2.18, 3.76, 0.42], ["Te", 2.11, 1.28, 4.12], ["Te", 0.02, -2.41, 4.17], ["Sb", -2.18, -1.18, -4.15], ["Te", -2.15, 1.28, 4.15]]}}}, "notes": {"on all the methods": ["Charges from 0 to −2 were calculated, in a supercell of 50 atoms whose images lie 11.3 Å apart. There, at one mean-value k-point, away from Γ, VASP relaxed 41 defect structures with PBEsol, and then, with r²SCAN+rVV10, the best at each charge that the defect held. A relaxation stops, often at its first step in the second functional, once it is predicted to gain under 4 meV more in the first or 8 meV in the second (16 after its first step), and that gain is counted. One that runs out of steps may have up to 50 meV left. The size correction (after Kumagai and Oba) uses a static permittivity of 32 to over 200 by axis. Across a direct gap of only 0.29 eV that permittivity may be too large, and so the correction too small. It may also be unconverged. Of the structures in PBEsol, 20 began from random distortions on the reported site, at charges of 0, −1 and −2. Where PBEsol left other forms near the best there, the lowest few were relaxed in r²SCAN+rVV10 too. That stage found no clearly lower state that is counted. Each of two sites of Te had its own search through the charges. The numbers here are for the site Te2, on which the defect costs least in r²SCAN+rVV10, to within 0.05 eV, at a charge of −2.", "No run was made at a positive charge, since the search stops where PBEsol shows no level of the defect's own for more holes, so such a state isn't ruled out.", "The levels on the other site are only for information, and are from r²SCAN+rVV10's energies in the first supercell, counted from HSE06's valence-band top. On Te1 it costs 0.25 eV more in mid-gap, and has (0/−1) not settled; (−1/−2) not settled. So a lower state on another site may have been missed.", "Only the nearest neighbours are listed, so longer bonds may be left out.", "An element's sites are numbered in the order in which the structure lists them.", "Every value leaves out spin–orbit coupling, which in r²SCAN+rVV10 narrows the host's gap by 0.16 eV (59%).", "The host was relaxed with its symmetry kept. On a coarser k-mesh that both codes took, VASP's gap with the supercell's PAW files differs from our DFT code's in HSE06 by −0.080 eV (−18.4%), and in DD-RSH-CAM by −0.078 eV (−27.9%). The conduction-band bottom is set by our DFT code's gap, so depths below it from VASP's cells would change by as much against VASP's own.", "DD-RSH-CAM's share of exact exchange comes from the electronic permittivity in r²SCAN, and wasn't made self-consistent. Fitted to the screening in the random-phase approximation on r²SCAN's bands, its inverse range is 1.18 Å⁻¹.", "Spin–orbit coupling closes the host's gap in r²SCAN, or nearly does, and may invert its bands, so that gap's change may understate how far the edges move.", "The search can still miss a lower structure. In 91 settled defects of a random sample, twelve further random starting structures at each charge that they held lowered the least energy at some Fermi level by over 0.1 eV in 11, in r²SCAN's first supercell. The median of those falls was 0.4 eV (17% of the gap), and the largest 1.9 eV. Counting unstable charges too, 27 of 424 states fell by over 0.1 eV. This record's values include no such further random structures.", "To scale any error here, 0.1 eV is 23% of this crystal's gap in HSE06. The tests and other runs of ours that the methods' notes cite mostly used earlier builds of the programs."], "on r²SCAN+rVV10": ["Aligned by the mean electrostatic potential, HSE06's valence-band top lies 0.16 eV below r²SCAN+rVV10's, and its conduction-band bottom 0.02 eV above r²SCAN+rVV10's, whose gap is 0.26 eV with the supercell's settings. Unless it is said below, a deep level stays put while those edges move, so its depth changes by that edge's shift.", "With r²SCAN+rVV10, VASP also relaxed the states that are stable or nearly so in a larger supercell, of 95 atoms whose images lie 14.9 Å apart, and corrected them likewise. That changed their energies by +0.28 eV at 0, +0.18 eV at −1 and +0.13 eV at −2. In that cell they and the perfect crystal were last relaxed with four k-points in place of one, which by itself changed their energies by up to 0.03 eV, except that a state with a trapped or a widely spread carrier kept one, and takes that change from a state without it. The results include those changes, while the structures are the first cell's. Any other charge takes the change of the nearest one that was repeated. Counting from the valence-band top, the first cell alone gave (0/−1) shallow, under 0.01 eV from the valence-band top by a hydrogen-like model; (−1/−2) shallow, under 0.01 eV from the valence-band top by a hydrogen-like model. A still larger cell might move the formation energy by up to as much again, either way.", "The level (0/−1) is shallow: no deeper state of its hole was found by a search that began in PBEsol, and a hydrogen-like model with a calculated band mass of 0.13 free-electron masses binds it by under 0.01 eV. The level (−1/−2) is shallow: no deeper state of its hole was found by a search that began in PBEsol, and a hydrogen-like model with a calculated band mass of 0.13 free-electron masses binds it by under 0.01 eV.", "At a charge of −2, it has 3 Sb at 2.96 to 3.00 Å and 3 Te at 3.30 to 3.54 Å, where Te had 3 Sb at 3.00 Å, and lies 0.5 Å off the site.", "The chemical potentials rest on energies at 0 K in r²SCAN+rVV10, by our DFT code, of the elements, the host and any competing phases, each relaxed within its symmetry and searched for lower magnetic states in small cells. Those phases were picked from lists of known and predicted crystals by earlier calculations and learned potentials' estimates, so one may have been missed. Unmeasured cells that seem to be only the host with a little of the guest weren't counted."], "on HSE06": ["Our DFT code then relaxed the perfect cell and three of the defect's structures in HSE06, on the same lattice but without dispersion forces. The perfect cell's atoms moved by up to 0.03 Å, which gained 0.04 eV, and the defect's structures were given the same moves beforehand. The valence-band top and the gap of 0.47 eV are HSE06's by our DFT code for the crystal's own cell, whose atoms were relaxed likewise, but on a k-mesh and with its symmetry kept. That widened the gap by 0.04 eV.", "A carrier that is widely spread in r²SCAN isn't shown to be localised in the hybrid. In so small a cell such a hole's exchange with itself and the size correction tend to make its level too deep, and it may really be shallow.", "At each structure's end our DFT code searched for a lower electronic state, with the net spin free. The atoms were held in that search, so it can miss a state that is lower only once they have moved. For the states that count it found none more than 0.03 eV lower.", "With r²SCAN+rVV10, VASP also relaxed the states that are stable or nearly so in a larger supercell, of 95 atoms whose images lie 14.9 Å apart, and corrected them likewise. That changed their energies by +0.28 eV at 0, +0.18 eV at −1 and +0.13 eV at −2. In that cell they and the perfect crystal were last relaxed with four k-points in place of one, which by itself changed their energies by up to 0.03 eV, except that a state with a trapped or a widely spread carrier kept one, and takes that change from a state without it. HSE06 wasn't run in that cell, and its energies at those charges are given the same changes. Any other charge takes the change of the nearest one that was repeated.", "As the Fermi level rises through the gap, the defect's charge goes from 0 to −1, then −2. (0/−1) lies 0.00 eV above the valence-band top and 0.47 eV below the conduction-band bottom. (−1/−2) lies 0.06 eV above the valence-band top and 0.42 eV below the conduction-band bottom. No positive state was found to be stable in the gap.", "Counting from the valence-band top, the study from r²SCAN+rVV10's energies, in HSE06's gap of 0.43 eV on r²SCAN's structure, has (0/−1) shallow, under 0.01 eV from the valence-band top by a hydrogen-like model; (−1/−2) shallow, under 0.01 eV from the valence-band top by a hydrogen-like model.", "At a charge of −2, it has 3 Sb at 2.97 to 3.01 Å and 3 Te at 3.35 to 3.57 Å, where Te had 3 Sb at 2.99 Å, and lies 0.5 Å off the site. At a charge of −1, with one unpaired electron, it has 3 Sb at 2.97 to 3.01 Å and 3 Te at 3.35 to 3.55 Å, where Te had 3 Sb at 2.99 Å, and lies 0.5 Å off the site. At a charge of 0, it has 3 Sb at 2.98 to 3.03 Å and 3 Te at 3.32 to 3.52 Å, where Te had 3 Sb at 2.99 Å, and lies 0.5 Å off the site.", "The defect's own relaxation in HSE06 gained 0.04 eV at 0, 0.04 eV at −1 and 0.02 eV at −2.", "The charge −1 is stable by only 0.03 eV, which is within this method's error, so it may not be stable at all."], "on DD-RSH-CAM": ["Our DFT code then relaxed the perfect cell and three of the defect's structures in DD-RSH-CAM, on the same lattice but without dispersion forces. The perfect cell's atoms moved by up to 0.01 Å, which gained 0.00 eV, and the defect's structures were given the same moves beforehand. The valence-band top and the gap of 0.28 eV are DD-RSH-CAM's by our DFT code for the crystal's own cell, whose atoms were relaxed likewise, but on a k-mesh and with its symmetry kept. That hardly changed the gap. DD-RSH-CAM's share of exact exchange falls from 100% at short range to 3% at long range, which is the inverse of the crystal's electronic permittivity, and is half way between at 0.4 Å.", "At each structure's end our DFT code searched for a lower electronic state, with the net spin free. The atoms were held in that search, so it can miss a state that is lower only once they have moved. For the states that count it found none more than 0.03 eV lower.", "With r²SCAN+rVV10, VASP also relaxed the states that are stable or nearly so in a larger supercell, of 95 atoms whose images lie 14.9 Å apart, and corrected them likewise. That changed their energies by +0.28 eV at 0, +0.18 eV at −1 and +0.13 eV at −2. In that cell they and the perfect crystal were last relaxed with four k-points in place of one, which by itself changed their energies by up to 0.03 eV, except that a state with a trapped or a widely spread carrier kept one, and takes that change from a state without it. DD-RSH-CAM wasn't run in that cell, and its energies at those charges are given the same changes. Any other charge takes the change of the nearest one that was repeated.", "As the Fermi level rises through the gap, the defect's charge goes from 0 to −1, then −2. (0/−1) is shallow: no deeper state of its hole was found, and a hydrogen-like model with a calculated band mass of 0.13 free-electron masses binds it by under 0.01 eV. (−1/−2) is shallow: no deeper state of its hole was found, and a hydrogen-like model with a calculated band mass of 0.13 free-electron masses binds it by under 0.01 eV. No positive state was found to be stable in the gap.", "Counting from the valence-band top, the study from r²SCAN+rVV10's energies, in HSE06's gap of 0.4 eV, has (0/−1) shallow, under 0.01 eV from the valence-band top by a hydrogen-like model; (−1/−2) shallow, under 0.01 eV from the valence-band top by a hydrogen-like model.", "At a charge of −2, it has 3 Sb at 2.98 to 3.03 Å and 3 Te at 3.31 to 3.53 Å, where Te had 3 Sb at 2.99 Å, and lies 0.5 Å off the site.", "The defect's own relaxation in DD-RSH-CAM gained 0.01 eV at 0, 0.01 eV at −1 and 0.01 eV at −2.", "A shallow level's depth isn't the hybrid's own, since the model takes the mass and permittivity that the study in r²SCAN used."]}, "run_times": ["HSE06 single point, with a search for lower states, in our DFT code (50 atoms): 193 s on 8 vCPUs (AMD EPYC).", "HSE06 relaxation, with a search for lower states, in our DFT code, 4 runs (50 atoms): 161 to 1,179 s each on 8 vCPUs (AMD EPYC, Intel Xeon).", "HSE06 band edges of the host in our DFT code (5 atoms): 8 s on 16 vCPUs (AMD EPYC).", "HSE06 relaxation of the host's own cell in our DFT code (5 atoms): 22 s on 8 vCPUs (Intel Xeon).", "HSE06 band edges of the host in our DFT code (5 atoms): 18 s on 8 vCPUs (Intel Xeon).", "DD-RSH-CAM single point, with a search for lower states, in our DFT code (50 atoms): 222 s on 8 vCPUs (AMD EPYC).", "DD-RSH-CAM relaxation, with a search for lower states, in our DFT code, 4 runs (50 atoms): 157 to 928 s each on 8 vCPUs (AMD EPYC, Intel Xeon).", "DD-RSH-CAM band edges of the host in our DFT code (5 atoms): 7 s on 16 vCPUs (AMD EPYC).", "DD-RSH-CAM relaxation of the host's own cell in our DFT code (5 atoms): 43 s on 8 vCPUs (Intel Xeon).", "DD-RSH-CAM band edges of the host in our DFT code (5 atoms): 16 s on 8 vCPUs (AMD EPYC).", "HSE06 single point of a reference in our DFT code, 2 runs (2 to 3 atoms): 12 to 22 s each on 8 vCPUs (AMD EPYC).", "r²SCAN+rVV10 single point, with a search for lower states, in our DFT code, 2 runs (50 atoms): 42 to 55 s each on 8 vCPUs (AMD EPYC, Intel Xeon).", "r²SCAN+rVV10 single point of a reference in our DFT code, 2 runs (2 to 3 atoms): 8 to 11 s each on 8 vCPUs (Intel Xeon)."]}